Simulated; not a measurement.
{"formula": "VO(SO4)", "space_group": "P4/n", "property": "surface energy and band edges", "of": {"face": "(1 1 1)", "termination": "O, with O at 0.97 Å, VO at 1.21 Å and O at 2.07 Å beneath it as cut"}, "method": {"name": "r²SCAN+U+rVV10 (U = 1 eV on V) on a slab", "program": "dft"}, "notes": ["The cut isn't flat, but goes round some atoms.", "The cut breaks 11.5 V–O (2.00 to 2.36 Å) bonds per nm², for the two new faces together.", "In the slab, the orbitals that have a U started from the crystal's own filling. The free atoms were slightly shaken. The outer ions' other fillings weren't searched, and one may lie lower.", "The slab is bare and stoichiometric. A learned potential (PET-OMat) chose its cut and starting positions, from which r²SCAN+U+rVV10 relaxed it.", "The remaining notes are on the crystal's structure and ground state.", "A real form can lie above another if it is made at high pressure or temperature. DFT can also misrank two forms, as r²SCAN puts rutile above anatase, and hcp Co above bcc.", "r²SCAN+U+rVV10 can choose the wrong magnetic order, or give one to a crystal that really has none.", "A U can give moments to a compound with one d electron that really has none, as it does the metal SrVO₃, and VO₂, whose ions really pair."], "caution": "Some of these results are doubtful; see the notes after them.", "structure": {"origin_choice": 2, "cell": {"a": 6.233, "c": 3.955}, "sites": [["V", "2c", 0.25, 0.25, 0.1258], ["S", "2a", 0.25, 0.75, 0], ["O", "2c", 0.25, 0.25, 0.7216], ["O", "8g", 0.0626, 0.7042, 0.7832]], "relaxed_in": "r²SCAN+U+rVV10 (U = 1 eV on V)", "starting_structure": "a measured one from the Crystallography Open Database", "slab": {"atoms": 56, "thickness_A": 11.8, "surface_cell": {"a": 7.38, "b": 7.38, "gamma": 73.3}}}, "values": {"surface_energy_J_per_m2": null, "ionisation_energy_eV": null, "electron_affinity_eV": null}, "ground_state": {"method": "r²SCAN+U+rVV10", "program": "dft", "energy_above_hull_meV_per_atom": 11, "magnetic_order": "ferromagnetic", "kind_of_order_is_decided_in_this_method": false}, "notes_on_the_results": {"notes": ["The slab, or the cell that it's set against, may not have kept the crystal's state of spins and orbitals. So its figures are unreliable, and none is given as a value.", "The remaining notes are on the crystal's structure and ground state.", "The crystal lies 11 meV per atom above another structure of this formula, a measured one (COD 1557985) in space group Pnma.", "The magnetic order is undecided, since the lowest states are too close to rank with confidence.", "The gap depends on the order: in r²SCAN+U+rVV10 and on the same k-points, another state, with opposed spins and no net moment, has a gap that is 0.32 eV wider."], "on_the_method": {"known_error": "None applies, since it gives no value."}}, "run_times": {"this_property": ["The learned potential PET-OMat, first guess at the structure, which DFT may not use (14 atoms): 13 s on 4 vCPUs (AMD EPYC).", "The learned potential PET-OMat, screening and relaxations of candidate slabs, 4 runs: from 2.6 min (at most 96 atoms, 1 face) to 9.8 min (at most 96 atoms, 12 faces) on 16 vCPUs (AMD EPYC), summing to 20 min.", "r²SCAN+U+rVV10 relaxation in a fixed cell, 7 runs (spin-polarised): from 18 s (14 atoms, 81 k-points, 6 steps) to 4.4 min (56 atoms, 9 k-points, cell with vacuum, 12 steps) on 16 vCPUs (AMD EPYC), summing to 11 min.", "r²SCAN+U+rVV10 single point, 3 runs (14 atoms, spin-polarised): from 12 s (112 k-points) to 21 s (81 k-points) on 4 vCPUs (AMD EPYC), summing to 53 s.", "r²SCAN+U+rVV10 single point, 5 runs (spin-polarised, cell with vacuum): from 18 s (42 atoms, 4 k-points) to 88 s (70 atoms, 16 k-points) on 16 vCPUs (AMD EPYC), summing to 4.5 min.", "r²SCAN+U+rVV10 single point with band energies (70 atoms, 16 k-points, bands at 20 k-points, spin-polarised, cell with vacuum): 2.3 min on 16 vCPUs (AMD EPYC).", "r²SCAN+U+rVV10 single point with band energies (14 atoms, 54 k-points, bands at 1 k-point, spin-polarised): 9 s on 4 vCPUs (AMD EPYC).", "HSE06 single point with band energies (14 atoms, 54 k-points, bands at 3 k-points, spin-polarised): 22 s on 16 vCPUs (AMD EPYC).", "HSE06 single point (42 atoms, 4 k-points, spin-polarised, cell with vacuum): 13 min on 16 vCPUs (AMD EPYC).", "Together these used 14 vCPU-hours.", "These runs were for 3 cuts of its faces together."]}}